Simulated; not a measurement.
{"formula": "ZrH2S", "space_group": "Pmmn", "property": "relaxed structure and formation energy", "method": {"name": "r²SCAN", "program": "dft", "known_error": "On compounds other than oxides and halides in our tests, it missed measured formation enthalpies by 0.06 eV per atom and volumes by 1.6% on average. Its competing phases and elements may have used any of our builds. Put on one zero, their energies agreed within 0.13 meV per atom in nine of ten, but about one magnetic run in fifty ended in another state."}, "notes": ["A learned potential took the relaxation's first steps, and DFT finished it. No distortion of lower symmetry was looked for, except any that an order of spins or orbitals brings, so the crystal may be unstable against one.", "The hull is built from a list of measured and predicted phases of these elements, in the same method. Most of those were relaxed by a learned potential and then loosely by DFT, which in a few left the potential's cell as it was.", "In our tests the cohesive energies of 22 transition metals missed by 0.4 eV per atom on average, and a compound carries its elements' errors in proportion.", "The formation energy leaves out zero-point energy, which matters with so much hydrogen.", "The formation energy is relative to ω-Zr (lower in r²SCAN than its usual form), H₂ molecules and orthorhombic S₈."], "caution": "Some of these results are doubtful; see the notes after them.", "values": {"formation_energy_eV_per_atom": -0.941, "energy_above_hull_meV_per_atom": 86, "cohesive_energy_eV_per_atom": 4.27, "band_gap_eV": 0.0, "states_at_fermi_level_per_eV_per_atom": 0.008, "unenhanced_sommerfeld_coefficient_mJ_per_K2_per_mol_of_atoms": 0.019, "density_g_per_cm3": 4.71, "volume_Å3_per_atom": 11.04, "magnetic_order": "none", "dimensions_of_bonding": 3, "is_polar": false, "nearest_neighbours_Å": {"H–H": 2.05, "Zr–H": 2.11, "Zr–S": 2.61}, "neighbours": {"Zr": "6 H (4 at 2.11 and 2 at 2.12 Å) and 4 S (2 at 2.61 and 2 at 2.67 Å)", "H": "2 H at 2.05 Å and 3 Zr (2 at 2.11 and 1 at 2.12 Å)", "S": "4 Zr (2 at 2.61 and 2 at 2.67 Å)"}, "shortest_distances_of_other_pairs_Å": {"Zr–Zr": 3.47}, "lowest_mixture_of_other_formulas": [{"formula": "Zr2S3", "space_group": "C2/m", "share_of_atoms": 0.417, "formation_energy_eV_per_atom": -1.866, "structure_is_by_analogy": true}, {"formula": "H2", "share_of_atoms": 0.333}, {"formula": "ZrH2", "space_group": "I4/mmm", "share_of_atoms": 0.25, "formation_energy_eV_per_atom": -0.633, "structure_is_from": "the Materials Project"}], "energy_above_that_mixture_meV_per_atom": -5}, "structure": {"origin_choice": 2, "cell": {"a": 3.471, "b": 4.855, "c": 5.241}, "sites": [["Zr", "2a", 0.25, 0.25, 0.2074], ["H", "4e", 0.25, 0.5316, 0.8994], ["S", "2b", 0.25, 0.75, 0.4201]], "relaxed_in": "r²SCAN", "before_relaxation": {"source": "a calculated one from the Alexandria database", "space_group": "Pmmn", "origin_choice": 2, "cell": {"a": 3.462, "b": 4.856, "c": 5.282}, "sites": [["Zr", "2a", 0.25, 0.25, 0.2084], ["H", "4e", 0.25, 0.5293, 0.8986], ["S", "2b", 0.25, 0.75, 0.4198]]}}, "notes_on_the_results": {"notes": ["The states at the Fermi level are averaged over about 0.1 eV. The mesh of k-points doesn't resolve so few, so they and the Sommerfeld coefficient are only rough.", "Through its 6 H and 4 S, Zr shares faces with 2 Zr, edges with 8 Zr, and corners with 2 Zr.", "The crystal lies 86 meV per atom above another structure of this formula, one built by analogy with a form of ZrH₂Se, in space group R3m. That structure has a formation energy of −1.027 eV per atom and 11.4 Å³ per atom, and is listed with 4 atoms in its primitive cell. On its own mesh of k-points, that structure's gap is 0.5 eV in r²SCAN (a full calculation, which looks between those k-points, may find it up to 1 eV narrower, or closed).", "The relaxed crystal is itself among the listed phases, one from Alexandria.", "No lower state came from starting with parallel spins.", "It has no gap, as the valence and conduction bands overlap, by at least 0.31 eV."]}, "run_times": {"relaxation_and_ground_state": ["The learned potential PET-MAD, first guess at the structure, which DFT may not use (8 atoms): 10 s on 4 vCPUs (AMD EPYC).", "r²SCAN single point, 5 runs (8 atoms): from 6 s (120 k-points, spin-polarised) to 11 s (350 k-points, spin-polarised, light settings) on 4 vCPUs, summing to 39 s.", "r²SCAN relaxation (8 atoms, 192 k-points, 7 steps): 3 s on one H100 GPU.", "r²SCAN relaxation (8 atoms, 432 k-points, 3 steps): 6 s on 4 vCPUs (AMD EPYC 9R45).", "r²SCAN single point with band energies, 2 runs (8 atoms, 480 k-points): 11 s (bands at 1,286 k-points) and 13 s (bands at 405 k-points) on 16 vCPUs (Intel Xeon).", "r²SCAN single point with band energies, 2 runs (8 atoms, 480 k-points): 8 s (bands at 23 k-points) and 9 s (bands at 17 k-points) on 4 vCPUs (Intel Xeon).", "Together these used 11 vCPU-minutes and 3 s of an H100."]}}